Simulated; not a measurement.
{"formula": "Sc5Ge3", "space_group": "P6_3/mcm", "property": "relaxed structure and ground state", "method": {"name": "PBEsol", "program": "VASP 6.6.1", "in_general": "The crystal is relaxed with density functional theory in VASP, a plane-wave PAW code, using PBEsol, a GGA functional, with spin. DFT starts from a learned potential's guess (PET-MAD or PET-OMat) where that lies near the starting structure, and from the starting structure too where the guess goes far. A few collinear magnetic orders are tried wherever a moment survives, and the relaxation keeps the starting symmetry unless such an order lowers it. All this is at 0 K, for perfectly ordered crystals, without zero-point energy, spin–orbit coupling, a Hubbard U or long-range dispersion forces. VASP gives the energies, forces and stresses, and our own optimiser moves the atoms and the cell, with the stress corrected for the finite cutoff."}, "structure": {"cell": {"a": 7.876, "c": 5.82}, "sites": [["Sc", "4d", "1/3", "2/3", 0], ["Sc", "6g", 0.2406, 0, 0.25], ["Ge", "6g", 0.6059, 0, 0.25]], "relaxed_in": "PBEsol", "starting_structure": "a calculated one from the Materials Project", "before_relaxation": {"space_group": "P6_3/mcm", "cell": {"a": 7.943, "c": 5.912}, "sites": [["Sc", "4d", "1/3", "2/3", 0], ["Sc", "6g", 0.2408, 0, 0.25], ["Ge", "6g", 0.6067, 0, 0.25]]}}, "values": {"volume_Å3_per_atom": 19.54, "density_g_per_cm3": 4.7, "formation_energy_eV_per_atom": -0.904, "band_gap_eV": 0.0, "magnetic_order": "none"}, "notes_on_the_results": {"notes": ["Relaxed Sc₅Ge₃: space group P6_3/mcm, 16 atoms in the primitive cell, 19.54 Å³ per atom, 4.70 g/cm³", "Neighbours: Sc1 has 6 Ge at 2.83 Å and 8 Sc (2 at 2.91 and 6 at 3.39 Å). Sc2 has 5 Ge (2 at 2.71, 1 at 2.88 and 2 at 3.15 Å) and 10 Sc (2 at 3.28, 4 at 3.39 and 4 at 3.47 Å). Ge has 9 Sc at 2.71 to 3.15 Å. The shortest Ge–Ge distance is 3.35 Å.", "Formation energy: −0.904 eV per atom, from hcp Sc (space group P6_3/mmc) and Ge (space group Fd-3m).", "Magnetism: no moments. No lower state came from starting with parallel spins.", "Band gap (PBEsol): none, so it is a metal. The density of states at the Fermi level, averaged over about 0.1 eV, is 0.58 per eV per atom."]}, "run_times": {"this_calculation": ["VASP, PBEsol single point, 4 runs (16 atoms): from 70 s (96 k-points, light settings) to 2.4 min (175 k-points) on 32 vCPUs (AMD EPYC), summing to 7.0 min.", "The learned potential PET-OMat, finite-difference Hessian to precondition DFT's relaxation (16 atoms): 10 s on 4 vCPUs (AMD EPYC).", "VASP, PBEsol relaxation (16 atoms, 80 k-points, 3 steps): 4.7 min on 32 vCPUs (AMD EPYC).", "VASP, PBEsol single point with band energies (16 atoms, 175 k-points, bands at 64 k-points): 6.6 min on 32 vCPUs (AMD EPYC).", "Together these used 9.8 vCPU-hours."]}}